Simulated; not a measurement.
{"formula": "Zr3Cu", "space_group": "P4/mmm", "property": "plasma frequency and Fermi velocity", "method": {"name": "r²SCAN", "program": "The DFT code and BoltzTraP2 26.3.1", "known_error": "In our tests on 28 metals, its plasma frequencies missed the measured ones by 13% in the median and were mostly too high, most of all in the magnets Fe and FeSn, at 1.7 and 2.6 times the measured."}, "notes": ["BoltzTraP2 interpolated the bands from 550 irreducible k-points. The sums over the Fermi surface are at 300 K, without spin–orbit coupling. The plasma frequency is Drude's, unscreened. All electrons are taken to have one mean free path λ, which isn't calculated. Correlations that make electrons heavier are left out."], "structure": {"cell": {"a": 3.19, "c": 7.958}, "sites": [["Zr", "1a", 0, 0, 0], ["Zr", "2h", 0.5, 0.5, 0.281], ["Cu", "1b", 0, 0, 0.5]], "relaxed_in": "r²SCAN", "starting_structure": "a calculated one from the Alexandria database"}, "values": {"plasma_frequency_eV": 3.38, "rms_fermi_velocity_1e5_m_per_s": 3.64, "resistivity_times_mean_free_path_1e-16_ohm_m2": 17.0, "lowest_plasma_frequency_eV": 2.78, "highest_plasma_frequency_eV": 3.64, "resistivity_times_mean_free_path_along_best_axis_1e-16_ohm_m2": 14.5, "resistivity_times_mean_free_path_along_worst_axis_1e-16_ohm_m2": 25.5}, "ground_state": {"method": "r²SCAN", "program": "dft", "energy_above_hull_meV_per_atom": 25, "magnetic_order": "none"}, "notes_on_the_results": {"notes": ["The plasma frequency is 3.64 eV in the ab plane and 2.78 along c, with a root mean square of 3.38. On their own k-mesh, these sums have 0.67 states per eV and atom at the Fermi level.", "The resistivity times λ is 14.5 × 10⁻¹⁶ Ω m² in the ab plane and 25.5 along c, with a harmonic mean of 17.0."]}, "run_times": {"this_property": ["r²SCAN single point with band energies, 5 runs (4 atoms, 576 k-points): from 9 s (bands at 93 k-points) to 17 s (bands at 320 k-points) on 4 vCPUs (AMD EPYC), summing to 69 s.", "BoltzTraP2, band interpolation and Boltzmann transport, 3 runs (4 atoms, 5 bands): from 4 s (93 irreducible k-points) to 6 s (550 irreducible k-points) on 4 vCPUs (AMD EPYC), summing to 14 s.", "Together these used 5.5 vCPU-minutes."]}}